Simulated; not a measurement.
{"material": "amorphous La₂O₃", "defect": "Pt in place of La", "method": "These results are calculated by density functional theory, in the hybrid HSE06 unless a key names another functional. The film is modelled by 6 periodic cells, with no surface, which were chosen from 9 for a low energy and a wide gap. First the learned potential PET-MAD-S 1.6 quenched them from the melt at about 400 K/ps, with springs to keep hot anions from pairing. r²SCAN then aged each by keeping whichever of over 100 local disturbances lowered it, and r²SCAN+rVV10 relaxed it to zero stress. Plain r²SCAN then relaxed its atoms once more. Each site is a random La atom of a cell. The film only relaxes about the defect, and isn't melted or annealed with it, so an impurity that was there during growth may be bonded otherwise. Our plane-wave PAW DFT code relaxed each charge at fixed volume and spin, first in r²SCAN (500 eV) from distorted starts and from the neighbouring charges' structures, and then in HSE06 (450 eV) from the best of those, at Γ. Spin–orbit coupling and zero-point motion are left out. Charged cells have Kumagai and Oba's correction, and vertical levels that of Gake et al., both in our own code, with the film's dielectric constants from perturbation theory in r²SCAN, at Γ in one to three of its cells. A carrier that is trapped away from the defect gets a point charge of its own, even in a neutral cell. Where such a neutral has one pair and no spin, the defect's point charge is shifted by the dipole of the ions' moves. With a distant carrier the correction is rough, and can be off by more than the error stated below.", "known_error": "In our tests, mostly on vacancies, H and main-group guests in oxides and nitrides, a site's thermodynamic level in HSE06 moved by 0.05 eV in VASP at the same structures (root mean square), by 0.2 in a cell four times as large, and by 0.2 with 60% more starts, which moved a mean of six sites by 0.1. Most hardly moved, and a few by 1 eV or more. Those starts moved HSE06's vertical levels by 0.4 eV, and formation energies in both HSE06 and r²SCAN by 0.2, apart from two sites in Si₃N₄. Where we compared them, HSE06's gaps of such cells lay from about 1.5 eV under measured ones (SiO₂ and AlN) to about 1 over (Nb₂O₅), so whether a level near an edge is in a real film's gap isn't settled.", "check_against_measurements": "In HSE06, eleven vertical levels in amorphous oxides were 0.9 eV from measured absorption, photoemission and detrapping energies (root mean square), which misses our bar of 0.6, though an absorption also has the attraction that these leave out. The error in a change was 1.2 eV, against 2.1 for predicting none. HSE06's thermodynamic levels in two silicate glasses failed against redox potentials in melts: under 80% of pairs were in order, and changes were worse than predicting none. A melt compensates each charge and these cells don't, and the errors follow the defect's charge, by about 1 eV for each unit.", "definitions": "A level is the Fermi level at which two relaxed charges are equal in energy, whatever barrier lies between them. A vertical level keeps the atoms of its first charge, and has no attraction between electron and hole. Each method's edges are its own highest filled and lowest empty levels of the same cell with nothing added. They can be tail states, and they and the film's own traps can lie on the miscoordinated atoms that a fast quench leaves. U is the level at which a charge gains an electron less that at which it loses one. It is given only at sites where every carrier is on or beside the defect, and the spin on the Pt changes in both steps with no bond between anions made or broken, so its mean needn't be the difference of the mean levels. A carrier counts as spread if under about half of it lies in a sphere of 15 atoms' volume. So small a cell can't hold a shallow, hydrogen-like state. A state with no unpaired electron is spin-restricted. Each method has its own state of each charge, which is the lowest that it found before any correction, except that one with a spread carrier has to be 0.7 eV lower to count, and one with a carrier trapped elsewhere 0.5 eV. Charges that weren't tried can be lower, as the film itself can trap further carriers. A bond is any contact within 0.45 Å of the covalent radii's sum that no third atom bridges at over 80°. But two cations, or two anions, that have two N or O neighbours in common count as bonded only if they share a filled orbital near the gap. Formation energies have the Fermi level at the method's own valence edge, and exchange atoms with fcc Pt and double hcp La. They leave out what the glass itself gained, where undoing the defect shows a gain. If the Pt held all the change, its formal valence would be the charge plus 3. An atom's spin or share is that in its Voronoi cell. Where a state lists contacts between the film's cations, two that have an N or O neighbour in common appear only if they share a filled orbital near the gap. A real bond can be missing from that list.", "charges_tried": ["+1", "0", "−1", "−2", "−3"], "site": "2 of 6", "place_angstrom": [8.53, 6.84, 8.87], "bonds_of_the_La_that_was_there_in_r2scan": "O at 2.26, O at 2.33, O at 2.35, O at 2.42, O at 2.44 Å", "the_host_cells_atoms_by_number_of_bonds_in_r2scan": {"La": {"5": 3, "6": 22, "7": 17}, "O": {"3": 2, "4": 45, "5": 16}}, "structure_before_relaxing_made_from_the_r2scan_host": {"lattice_angstrom": [[12.335, 0.01, 0.877], [-0.002, 11.913, -0.196], [0.878, -0.191, 12.396]], "positions_angstrom": {"La1": [11.72, 5.11, 2.46], "La2": [-0.55, 11.29, 6.89], "La3": [0.9, 1.71, 1.1], "La4": [11.91, 8.24, 10.0], "La5": [2.47, 1.95, 6.88], "La6": [9.35, 4.81, 5.57], "La7": [5.28, 7.83, 4.28], "La8": [2.35, 6.82, 10.93], "La9": [1.89, 8.21, 2.51], "La10": [5.73, 7.85, 12.79], "La11": [2.26, 8.27, 6.53], "La12": [7.99, 1.18, 5.45], "La13": [11.58, 1.24, 11.37], "La14": [8.39, 9.95, 6.96], "La15": [6.01, 4.24, 5.28], "La16": [12.45, 4.73, 8.74], "La17": [10.78, 10.87, 4.15], "La18": [6.68, 4.96, 1.93], "La19": [8.9, 7.6, 3.57], "La20": [12.09, 2.6, 5.4], "La21": [7.6, 1.67, 12.26], "La22": [9.28, 2.29, 2.24], "La23": [8.81, 10.61, 10.52], "La24": [4.78, 1.64, 3.23], "La25": [5.71, 0.94, 9.25], "La26": [4.99, 11.0, 5.89], "La27": [4.18, 5.23, 8.03], "La28": [11.47, 10.15, 0.89], "La29": [1.86, 11.37, 3.78], "La30": [7.36, 10.86, 2.18], "La31": [6.46, 4.61, 10.71], "La32": [4.02, 11.33, 0.02], "La33": [5.31, 8.68, 8.92], "La34": [8.42, 8.11, 0.33], "La35": [2.36, 10.85, 9.66], "La36": [3.16, 4.82, 1.18], "La37": [2.68, 2.66, 10.33], "La38": [10.42, 4.86, 11.69], "La39": [9.26, 2.66, 8.71], "La40": [11.43, 7.8, 6.16], "La41": [2.6, 4.99, 4.57], "O42": [13.7, 0.99, 9.83], "O43": [10.68, 9.62, 11.58], "O44": [9.04, 0.3, 3.48], "O45": [5.75, 0.48, 1.49], "O46": [4.12, 3.51, 6.28], "O47": [9.9, 0.02, 6.37], "O48": [3.83, 12.54, 10.68], "O49": [4.22, 10.81, 8.15], "O50": [10.41, 9.34, 8.23], "O51": [6.82, 8.51, 2.63], "O52": [7.16, 2.91, 3.63], "O53": [9.44, 6.22, 1.58], "O54": [1.07, 9.84, 7.94], "O55": [4.53, 5.93, 11.65], "O56": [6.68, -0.18, 10.95], "O57": [13.6, 3.72, 6.82], "O58": [6.92, 11.98, 7.09], "O59": [12.28, 0.83, 3.84], "O60": [8.77, 4.7, 9.81], "O61": [4.46, 9.42, 14.0], "O62": [2.85, 0.79, 2.04], "O63": [1.49, 7.08, 4.57], "O64": [8.97, 3.46, 13.06], "O65": [13.6, 8.9, 11.7], "O66": [9.36, 6.72, 6.78], "O67": [0.82, 0.82, 5.74], "O68": [2.44, 3.52, 12.39], "O69": [7.61, 9.08, 9.07], "O70": [3.99, 6.8, 2.36], "O71": [4.2, 6.32, 5.82], "O72": [7.81, 3.28, 6.62], "O73": [9.55, 9.46, 2.18], "O74": [2.21, 4.11, 8.59], "O75": [9.97, 7.04, 10.69], "O76": [10.15, 0.45, 9.63], "O77": [0.04, 12.14, -0.8], "O78": [4.74, 3.26, 9.47], "O79": [6.17, 6.3, 8.95], "O80": [8.75, 0.69, 0.34], "O81": [6.63, 6.41, 0.06], "O82": [4.5, 4.07, 3.35], "O83": [7.11, 6.02, 4.21], "O84": [11.06, 3.02, 0.91], "O85": [7.36, 2.37, 10.06], "O86": [0.24, 6.95, 7.19], "O87": [5.2, 3.7, 0.49], "O88": [6.73, 9.67, 0.01], "O89": [1.15, 6.62, 0.94], "O90": [3.41, 9.48, 4.81], "O91": [10.41, 3.51, 3.92], "O92": [3.61, 9.33, -1.38], "O93": [6.29, -0.03, 4.3], "O94": [11.18, 3.22, 10.17], "O95": [3.25, 7.37, 8.6], "O96": [12.62, 5.98, 11.01], "O97": [12.51, -1.95, 6.03], "O98": [9.59, 9.13, 5.15], "O99": [1.11, 3.88, 2.87], "O100": [6.24, 9.04, 6.2], "O101": [10.73, 3.74, 7.1], "O102": [12.7, 9.93, 2.89], "O103": [10.87, 6.38, 4.28], "O104": [3.54, 0.73, 5.07], "Pt105": [8.53, 6.84, 8.87]}}, "gap_in_hse06_ev": 4.82, "gap_in_r2scan_ev": 3.8, "levels": [{"charges": "+1/0", "above_valence_edge_in_hse06_ev": 2.93, "below_conduction_edge_in_hse06_ev": 1.89, "above_valence_edge_in_r2scan_ev": 2.19}, {"charges": "0/−1", "above_valence_edge_in_hse06_ev": 1.75, "below_conduction_edge_in_hse06_ev": 3.07, "above_valence_edge_in_r2scan_ev": 1.12}, {"charges": "−1/−2", "above_valence_edge_in_hse06_ev": 3.12, "below_conduction_edge_in_hse06_ev": 1.7, "above_valence_edge_in_r2scan_ev": 2.32}, {"charges": "−2/−3", "above_valence_edge_in_hse06_ev": 2.26, "below_conduction_edge_in_hse06_ev": 2.57, "above_valence_edge_in_r2scan_ev": 1.59}, {"charges": "+1/−1", "above_valence_edge_in_hse06_ev": 2.34, "below_conduction_edge_in_hse06_ev": 2.48, "above_valence_edge_in_r2scan_ev": 1.65}, {"charges": "−1/−3", "above_valence_edge_in_hse06_ev": 2.69, "below_conduction_edge_in_hse06_ev": 2.13, "above_valence_edge_in_r2scan_ev": 1.95}], "vertical_levels": [{"from_charge": "+1", "to_charge": "0", "above_valence_edge_in_hse06_ev": 4.78, "below_conduction_edge_in_hse06_ev": 0.04}, {"from_charge": "0", "to_charge": "+1", "above_valence_edge_in_hse06_ev": 0.71, "below_conduction_edge_in_hse06_ev": 4.12}, {"from_charge": "0", "to_charge": "−1", "above_valence_edge_in_hse06_ev": 3.8, "below_conduction_edge_in_hse06_ev": 1.02}, {"from_charge": "−1", "to_charge": "0", "above_valence_edge_in_hse06_ev": 0.71, "below_conduction_edge_in_hse06_ev": 4.12}, {"from_charge": "−2", "to_charge": "−1", "above_valence_edge_in_hse06_ev": 0.73, "below_conduction_edge_in_hse06_ev": 4.09}, {"from_charge": "−2", "to_charge": "−3", "above_valence_edge_in_hse06_ev": 3.41, "below_conduction_edge_in_hse06_ev": 1.41}, {"from_charge": "−3", "to_charge": "−2", "above_valence_edge_in_hse06_ev": 1.14, "below_conduction_edge_in_hse06_ev": 3.69}], "u_by_charge_in_hse06_ev": {"0": -1.18, "−1": 1.37, "−2": -0.87}, "gained_by_the_glass_itself_in_hse06_ev": 0.05, "gained_by_the_glass_itself_in_r2scan_ev": 0.04, "states_in_hse06": [{"charge": "+1", "unpaired_electrons": 0, "carriers": "on or beside the defect", "lowest_of_the_charges_tried_at_fermi_levels": "below 2.34 eV", "formation_energy_in_r2scan_ev": 5.33, "correction_included_in_hse06_ev": 0.02, "bonds_of_the_added_Pt": "O at 1.99, O at 2.01, O at 2.02, O at 2.04, O at 2.06, O at 2.07 Å", "unpaired_electrons_tried_in_either_method": [0, 2, 4], "starts": {"HSE06": 2, "r²SCAN": 11}, "largest_force_ev_per_angstrom": 0.026, "relaxed_positions_of_atoms_that_moved_over_0.15_angstrom": {"La1": [12.01, 4.62, 2.52], "La2": [-0.35, 11.64, 7.17], "La3": [1.01, 1.38, 1.09], "La4": [11.67, 8.4, 10.02], "La5": [2.73, 1.71, 6.87], "La6": [9.53, 4.93, 5.56], "La7": [4.28, 7.9, 3.86], "La8": [2.0, 6.61, 10.75], "La9": [0.67, 7.95, 2.69], "La10": [4.68, 7.86, 12.79], "La11": [2.19, 8.33, 6.68], "La12": [8.12, 1.14, 5.76], "La13": [11.6, 1.56, 11.47], "La14": [7.1, 7.9, 6.2], "La15": [6.11, 4.36, 5.23], "La17": [10.7, 10.88, 4.44], "La19": [9.22, 7.72, 3.08], "La20": [12.06, 2.36, 5.59], "La21": [7.95, 1.54, 12.19], "La22": [9.23, 2.23, 2.43], "La23": [8.68, 10.77, 9.19], "La28": [10.58, 10.47, 0.68], "La29": [2.02, 11.19, 3.78], "La30": [6.99, 10.77, 2.68], "La31": [6.29, 4.57, 10.55], "La32": [4.28, 11.42, -0.02], "La33": [5.29, 8.3, 9.27], "La34": [7.54, 8.56, -0.27], "La35": [2.24, 10.81, 9.96], "La36": [3.23, 4.71, 1.11], "La38": [10.11, 5.19, 11.54], "La39": [9.27, 2.83, 8.67], "La40": [10.83, 8.11, 6.65], "La41": [2.62, 4.75, 4.65], "O42": [13.5, 1.13, 9.9], "O43": [10.11, 9.77, 11.21], "O44": [8.95, 0.16, 3.64], "O45": [5.95, 0.61, 1.54], "O47": [10.38, 0.69, 6.38], "O48": [3.84, 12.55, 10.86], "O49": [4.01, 12.01, 7.81], "O50": [10.57, 9.77, 8.16], "O51": [6.17, 9.24, 4.33], "O52": [7.16, 3.17, 3.44], "O53": [8.26, 6.62, 1.04], "O55": [4.26, 5.83, 11.39], "O56": [6.88, -0.34, 10.91], "O57": [13.65, 3.62, 7.05], "O58": [7.27, 12.0, 7.51], "O59": [12.35, 0.48, 3.84], "O60": [8.51, 4.89, 9.71], "O61": [3.59, 8.84, 14.62], "O62": [3.0, 0.52, 2.02], "O63": [2.04, 6.97, 4.42], "O64": [9.12, 3.46, 13.03], "O65": [13.12, 9.01, 11.74], "O66": [9.01, 6.63, 7.3], "O67": [0.99, 0.63, 5.76], "O68": [2.5, 3.25, 12.47], "O69": [7.62, 8.67, 8.64], "O70": [4.72, 6.55, 1.87], "O71": [4.57, 6.22, 5.6], "O72": [7.94, 3.35, 6.48], "O73": [8.57, 9.46, 1.64], "O74": [2.13, 4.59, 9.11], "O75": [9.63, 7.18, 10.22], "O76": [10.2, 0.73, 9.61], "O78": [4.67, 3.24, 9.29], "O79": [6.25, 6.17, 8.25], "O80": [9.17, 0.77, 0.52], "O81": [6.05, 7.16, -1.59], "O83": [7.63, 6.14, 4.46], "O84": [11.2, 2.87, 1.22], "O86": [0.16, 7.07, 7.14], "O87": [5.3, 3.85, 0.31], "O88": [5.6, 9.52, 0.76], "O89": [1.22, 6.41, 0.92], "O90": [3.23, 9.69, 5.11], "O91": [10.5, 3.41, 4.06], "O92": [3.2, 9.65, -1.38], "O93": [6.28, 0.36, 4.6], "O94": [11.02, 3.49, 10.18], "O96": [12.19, 6.15, 11.02], "O97": [12.41, -2.38, 5.69], "O98": [9.18, 8.9, 5.14], "O99": [1.22, 3.64, 2.98], "O100": [5.18, 8.94, 7.15], "O101": [10.83, 3.85, 7.15], "O102": [11.16, 9.26, 2.7], "O103": [10.99, 6.41, 4.01], "Pt105": [8.04, 6.74, 9.12]}}, {"charge": "0", "unpaired_electrons": 1, "carriers": "on or beside the defect", "formation_energy_in_r2scan_ev": 7.52, "bonds_of_the_added_Pt": "O at 2.00, O at 2.01, O at 2.05, O at 2.09 Å", "atoms_with_most_spin": [{"atom": "Pt105", "spin": 0.62}, {"atom": "O81", "spin": 0.2, "from_the_added_atom_angstrom": 2.5, "bonds": "La at 2.39, La at 2.48, La at 2.56, La at 2.59 Å"}, {"atom": "O66", "spin": 0.13, "from_the_added_atom_angstrom": 2.5, "bonds": "La at 2.31, La at 2.34, La at 2.42 Å"}], "other_minima": [{"uncorrected_energy_over_this_in_hse06_ev": 0.09, "unpaired_electrons": 1}], "unpaired_electrons_tried_in_either_method": [1, 3], "starts": {"HSE06": 2, "r²SCAN": 11}, "largest_force_ev_per_angstrom": 0.017, "relaxed_positions_of_atoms_that_moved_over_0.15_angstrom": {"La1": [12.05, 4.61, 2.46], "La2": [-0.33, 11.62, 7.13], "La3": [1.2, 1.27, 1.1], "La4": [11.66, 8.36, 10.01], "La5": [2.77, 1.7, 6.91], "La6": [9.56, 4.89, 5.48], "La7": [4.32, 7.9, 3.87], "La8": [2.05, 6.61, 10.75], "La9": [0.75, 7.96, 2.64], "La10": [4.8, 7.74, 12.74], "La11": [2.25, 8.31, 6.73], "La12": [8.19, 1.13, 5.75], "La13": [11.66, 1.6, 11.41], "La14": [7.26, 7.9, 6.19], "La15": [6.14, 4.36, 5.28], "La17": [10.75, 10.89, 4.36], "La19": [9.28, 7.72, 3.05], "La20": [12.14, 2.35, 5.56], "La21": [7.96, 1.48, 12.18], "La23": [8.74, 10.73, 9.19], "La26": [5.14, 10.92, 6.01], "La28": [10.58, 10.5, 0.63], "La29": [2.09, 11.15, 3.84], "La30": [7.05, 10.73, 2.69], "La31": [6.31, 4.56, 10.63], "La32": [4.34, 11.33, 0.03], "La33": [5.4, 8.31, 9.29], "La34": [7.55, 8.49, -0.27], "La35": [2.26, 10.83, 9.95], "La36": [3.19, 4.64, 1.15], "La38": [10.25, 5.07, 11.7], "La39": [9.27, 2.89, 8.68], "La40": [10.94, 8.09, 6.56], "La41": [2.68, 4.75, 4.67], "O42": [13.58, 1.15, 9.91], "O43": [10.09, 9.79, 11.15], "O45": [6.02, 0.58, 1.56], "O47": [10.46, 0.65, 6.33], "O48": [3.81, 12.54, 10.98], "O49": [4.02, 11.95, 7.87], "O50": [10.61, 9.73, 8.13], "O51": [6.23, 9.23, 4.34], "O52": [7.25, 3.17, 3.51], "O53": [8.28, 6.58, 1.1], "O54": [1.16, 9.93, 8.01], "O55": [4.17, 5.58, 11.39], "O56": [6.88, -0.41, 10.91], "O57": [13.69, 3.6, 7.03], "O58": [7.28, 11.98, 7.49], "O59": [12.48, 0.48, 3.83], "O60": [8.55, 4.82, 9.88], "O61": [3.67, 8.83, 14.63], "O62": [3.11, 0.46, 2.07], "O63": [2.06, 6.97, 4.41], "O65": [13.09, 9.07, 11.71], "O66": [9.18, 6.65, 6.98], "O67": [1.05, 0.63, 5.77], "O68": [2.37, 3.18, 12.52], "O69": [7.74, 8.63, 8.76], "O70": [4.66, 6.47, 1.93], "O71": [4.56, 6.2, 5.65], "O72": [7.97, 3.33, 6.51], "O73": [8.62, 9.45, 1.61], "O74": [2.16, 4.56, 9.06], "O75": [9.7, 7.09, 10.41], "O76": [10.25, 0.74, 9.58], "O78": [4.72, 3.2, 9.33], "O79": [6.29, 6.12, 8.38], "O80": [9.24, 0.82, 0.48], "O81": [5.73, 7.27, -1.21], "O83": [7.61, 6.14, 4.43], "O84": [10.87, 3.4, 0.89], "O88": [5.64, 9.5, 0.87], "O89": [1.24, 6.41, 0.89], "O90": [3.3, 9.66, 5.16], "O91": [10.6, 3.35, 3.96], "O92": [3.22, 9.61, -1.35], "O93": [6.35, 0.33, 4.62], "O94": [11.07, 3.5, 10.12], "O96": [12.28, 6.14, 11.01], "O97": [12.49, -2.32, 5.61], "O98": [9.24, 8.98, 5.07], "O99": [1.33, 3.63, 2.97], "O100": [5.35, 8.93, 7.16], "O101": [10.86, 3.83, 7.1], "O102": [11.22, 9.26, 2.64], "O103": [11.04, 6.4, 3.97], "O104": [3.67, 0.64, 5.02], "Pt105": [8.11, 6.68, 9.26]}}, {"charge": "−1", "unpaired_electrons": 0, "carriers": "on or beside the defect", "lowest_of_the_charges_tried_at_fermi_levels": "above 2.34 eV and below 2.69 eV", "formation_energy_in_r2scan_ev": 8.64, "correction_included_in_hse06_ev": 0.1, "bonds_of_the_added_Pt": "O at 1.99, O at 2.00, O at 2.07, O at 2.08 Å", "other_minima": [{"uncorrected_energy_over_this_in_hse06_ev": 0.24, "unpaired_electrons": 0}, {"uncorrected_energy_over_this_in_hse06_ev": 1.28, "unpaired_electrons": 0}], "unpaired_electrons_tried_in_either_method": [0, 2], "starts": {"HSE06": 4, "r²SCAN": 13}, "largest_force_ev_per_angstrom": 0.024, "relaxed_positions_of_atoms_that_moved_over_0.15_angstrom": {"La1": [11.96, 4.76, 2.45], "La3": [1.22, 1.24, 1.02], "La4": [11.63, 8.27, 9.85], "La5": [2.69, 1.89, 6.94], "La6": [9.48, 4.76, 5.44], "La7": [5.05, 7.79, 4.24], "La8": [2.09, 6.75, 10.73], "La9": [1.38, 8.11, 2.38], "La10": [5.05, 7.67, 12.76], "La12": [8.19, 1.18, 5.57], "La13": [11.66, 1.46, 11.31], "La14": [8.34, 8.68, 7.0], "La17": [10.91, 10.93, 4.19], "La19": [8.86, 7.66, 3.39], "La20": [12.17, 2.41, 5.5], "La23": [8.92, 10.82, 9.94], "La24": [4.93, 1.68, 3.37], "La26": [5.3, 10.9, 6.01], "La28": [10.94, 10.17, 0.67], "La29": [2.18, 11.27, 3.9], "La30": [7.27, 10.81, 2.45], "La31": [6.33, 4.53, 10.71], "La32": [4.18, 11.19, 0.2], "La34": [7.75, 8.2, -0.07], "La35": [2.34, 10.81, 9.82], "La36": [3.14, 4.66, 1.19], "La37": [2.79, 2.77, 10.42], "La39": [9.25, 2.87, 8.67], "La40": [11.5, 7.68, 5.91], "O42": [13.92, 1.22, 9.98], "O43": [10.25, 9.64, 11.31], "O45": [5.89, 0.53, 1.6], "O47": [10.46, 0.68, 6.16], "O48": [3.65, 12.44, 11.17], "O49": [4.29, 10.95, 8.27], "O50": [10.22, 9.65, 8.23], "O51": [6.86, 9.06, 3.87], "O52": [7.34, 3.0, 3.72], "O53": [8.62, 6.43, 1.31], "O55": [4.2, 5.56, 11.39], "O56": [6.74, -0.32, 10.99], "O57": [13.71, 3.63, 6.98], "O58": [7.08, 12.06, 7.26], "O59": [12.63, 0.61, 3.88], "O60": [8.54, 4.79, 9.86], "O61": [3.84, 9.41, 14.14], "O62": [3.12, 0.66, 2.21], "O65": [13.24, 8.9, 11.59], "O66": [9.37, 6.76, 6.46], "O67": [1.07, 0.75, 5.82], "O68": [2.34, 3.2, 12.63], "O69": [7.66, 8.75, 9.43], "O70": [3.73, 6.73, 2.4], "O73": [8.94, 9.31, 1.74], "O74": [2.21, 4.53, 8.98], "O75": [9.77, 6.98, 10.5], "O76": [10.4, 0.63, 9.47], "O77": [-0.15, 12.07, -0.81], "O78": [4.74, 3.08, 9.32], "O80": [8.96, 0.88, 0.19], "O81": [6.0, 6.44, 0.14], "O83": [7.02, 6.12, 4.04], "O84": [10.84, 3.39, 0.78], "O87": [5.09, 3.57, 0.41], "O88": [5.89, 9.44, 0.68], "O89": [1.14, 6.48, 0.76], "O90": [3.54, 9.53, 5.01], "O91": [10.59, 3.34, 3.87], "O92": [3.29, 9.38, -1.35], "O93": [6.41, 0.17, 4.49], "O94": [11.1, 3.42, 10.08], "O96": [12.35, 6.09, 10.93], "O97": [12.64, -2.04, 5.91], "O99": [1.28, 3.91, 2.99], "O100": [6.02, 8.84, 6.79], "O101": [10.83, 3.87, 7.03], "O102": [11.93, 9.49, 2.65], "O103": [10.88, 6.34, 4.0], "O104": [3.77, 0.67, 5.23], "Pt105": [8.04, 6.71, 9.56]}}, {"charge": "−2", "unpaired_electrons": 1, "carriers": "on or beside the defect", "formation_energy_in_r2scan_ev": 10.95, "correction_included_in_hse06_ev": 0.2, "bonds_of_the_added_Pt": "O at 1.92, O at 1.93, La at 3.33, La at 3.60 Å", "atoms_with_most_spin": [{"atom": "Pt105", "spin": 0.66}, {"atom": "O66", "spin": 0.17, "from_the_added_atom_angstrom": 1.9, "bonds": "Pt at 1.93, La at 2.39, La at 2.57, La at 2.68 Å"}, {"atom": "O75", "spin": 0.16, "from_the_added_atom_angstrom": 1.9, "bonds": "Pt at 1.92, La at 2.49, La at 2.51, La at 2.51 Å"}], "other_minima": [{"uncorrected_energy_over_this_in_hse06_ev": 0.11, "unpaired_electrons": 1}, {"uncorrected_energy_over_this_in_hse06_ev": 1.18, "unpaired_electrons": 1, "carriers": "some trapped elsewhere in the film"}], "unpaired_electrons_tried_in_either_method": [1, 3], "starts": {"HSE06": 3, "r²SCAN": 15}, "largest_force_ev_per_angstrom": 0.007, "relaxed_positions_of_atoms_that_moved_over_0.15_angstrom": {"La1": [11.75, 5.14, 2.98], "La2": [-0.36, 11.29, 6.92], "La3": [0.87, 1.81, 1.27], "La4": [11.86, 8.27, 9.81], "La5": [2.81, 1.61, 6.84], "La6": [9.41, 4.85, 6.07], "La7": [5.05, 7.72, 4.16], "La8": [2.19, 6.74, 10.77], "La9": [1.66, 8.19, 2.4], "La10": [5.47, 8.13, 12.7], "La11": [2.3, 8.1, 6.46], "La13": [11.42, 1.12, 11.28], "La14": [8.4, 9.52, 7.22], "La16": [12.45, 4.7, 8.95], "La19": [8.73, 7.75, 3.57], "La20": [12.0, 2.35, 5.74], "La21": [7.74, 1.94, 12.11], "La22": [9.3, 2.35, 2.53], "La23": [8.61, 10.65, 10.72], "La24": [4.86, 1.76, 3.29], "La26": [5.21, 10.86, 5.79], "La27": [3.98, 5.03, 7.97], "La28": [11.22, 10.18, 0.75], "La29": [2.05, 11.3, 3.68], "La31": [6.75, 5.05, 10.71], "La32": [4.0, 11.61, 0.01], "La33": [5.47, 8.25, 8.92], "La34": [8.28, 7.9, 0.12], "La35": [2.5, 10.7, 9.52], "La36": [3.28, 4.96, 0.98], "La37": [2.32, 2.57, 10.29], "La38": [10.78, 4.51, 12.09], "La39": [9.1, 2.27, 8.71], "La41": [2.53, 4.79, 4.58], "O42": [13.44, 0.59, 9.83], "O43": [10.5, 9.34, 11.39], "O45": [5.78, 0.74, 1.47], "O46": [4.16, 3.32, 5.85], "O47": [10.33, 0.57, 6.33], "O49": [4.03, 11.53, 7.72], "O50": [10.65, 9.36, 8.0], "O51": [6.69, 9.03, 3.38], "O52": [7.13, 2.98, 3.8], "O53": [9.04, 6.3, 1.63], "O54": [1.16, 9.66, 7.83], "O55": [4.54, 6.2, 11.52], "O56": [6.7, 0.1, 10.99], "O57": [13.71, 3.65, 7.2], "O58": [7.14, 11.92, 7.14], "O59": [12.4, 0.75, 4.0], "O60": [9.71, 2.78, 10.82], "O61": [4.1, 9.64, 13.94], "O63": [1.33, 6.9, 4.35], "O64": [9.02, 3.43, 13.44], "O65": [13.49, 8.96, 11.57], "O66": [9.24, 6.97, 7.14], "O67": [1.04, 0.66, 5.75], "O68": [2.76, 3.29, 12.39], "O69": [7.62, 9.12, 9.32], "O70": [3.82, 7.03, 2.24], "O71": [3.98, 6.24, 5.82], "O73": [9.25, 9.36, 1.93], "O74": [2.23, 4.83, 9.35], "O75": [9.09, 5.87, 10.82], "O76": [10.12, 0.24, 9.53], "O77": [-0.28, 12.33, -0.52], "O78": [4.01, 2.7, 8.71], "O79": [5.87, 5.93, 8.78], "O80": [8.67, 0.55, 0.35], "O81": [6.3, 6.68, 0.36], "O82": [4.49, 4.25, 3.16], "O83": [6.97, 6.14, 4.19], "O84": [11.07, 3.47, 1.5], "O85": [7.08, 2.78, 9.86], "O87": [5.34, 3.96, 0.26], "O88": [6.62, 9.67, 0.18], "O89": [1.06, 6.48, 0.9], "O91": [10.29, 3.44, 4.41], "O92": [3.64, 9.62, -1.59], "O93": [6.38, 0.15, 4.35], "O94": [12.38, 3.2, 10.81], "O96": [12.19, 6.23, 11.05], "O97": [12.61, -2.05, 5.86], "O99": [0.97, 3.73, 3.06], "O100": [6.09, 8.89, 6.73], "O101": [10.72, 3.59, 7.51], "O102": [12.28, 9.68, 2.71], "O103": [10.54, 6.38, 4.54], "O104": [3.69, 0.54, 4.95], "Pt105": [9.26, 6.37, 8.97]}}, {"charge": "−3", "unpaired_electrons": 0, "carriers": "on or beside the defect", "lowest_of_the_charges_tried_at_fermi_levels": "above 2.69 eV", "formation_energy_in_r2scan_ev": 12.54, "correction_included_in_hse06_ev": 0.5, "bonds_of_the_added_Pt": "O at 1.99, O at 2.03, La at 3.26, La at 3.31, La at 3.73 Å", "unpaired_electrons_tried_in_either_method": [0, 2], "starts": {"HSE06": 3, "r²SCAN": 12}, "largest_force_ev_per_angstrom": 0.014, "relaxed_positions_of_atoms_that_moved_over_0.15_angstrom": {"La1": [11.88, 4.94, 2.73], "La3": [1.04, 1.61, 1.07], "La4": [11.82, 8.28, 9.75], "La5": [2.68, 1.86, 6.85], "La6": [9.45, 4.77, 5.73], "La8": [2.15, 6.82, 10.79], "La9": [1.62, 8.2, 2.39], "La10": [5.46, 8.12, 12.88], "La13": [11.43, 1.23, 11.2], "La14": [8.45, 8.65, 7.22], "La18": [6.69, 5.11, 1.98], "La19": [8.86, 7.68, 3.4], "La20": [12.06, 2.35, 5.58], "La21": [7.73, 2.03, 12.07], "La23": [8.63, 10.74, 10.52], "La24": [4.96, 1.72, 3.27], "La25": [5.52, 1.1, 9.22], "La26": [5.25, 10.98, 5.97], "La27": [4.03, 5.28, 8.01], "La28": [11.14, 10.19, 0.68], "La29": [2.17, 11.33, 3.74], "La31": [6.7, 5.2, 10.68], "La32": [4.1, 11.58, 0.01], "La34": [8.17, 7.96, 0.0], "La36": [3.27, 4.96, 1.01], "La37": [2.24, 2.78, 10.27], "La38": [10.71, 4.6, 11.98], "La39": [9.04, 2.46, 8.63], "La40": [11.57, 7.77, 6.03], "O42": [13.61, 0.84, 9.75], "O43": [10.42, 9.39, 11.28], "O44": [9.13, 0.16, 3.44], "O45": [5.88, 0.75, 1.45], "O46": [4.1, 3.61, 6.04], "O47": [10.38, 0.57, 6.18], "O48": [3.64, 12.59, 10.91], "O49": [4.25, 10.98, 8.15], "O50": [10.6, 9.34, 7.93], "O51": [6.67, 8.71, 2.88], "O52": [7.18, 2.82, 3.86], "O53": [8.98, 6.31, 1.48], "O55": [4.48, 6.2, 11.6], "O56": [6.7, 0.17, 10.96], "O57": [13.64, 3.68, 7.07], "O58": [6.86, 12.4, 7.14], "O59": [12.49, 0.68, 3.84], "O60": [9.65, 2.81, 10.8], "O61": [4.07, 9.66, 14.1], "O62": [3.01, 0.89, 2.07], "O63": [1.4, 7.0, 4.38], "O64": [8.98, 3.45, 13.47], "O65": [13.43, 8.99, 11.56], "O66": [9.66, 6.64, 7.02], "O67": [1.05, 0.69, 5.72], "O68": [2.59, 3.41, 12.47], "O69": [7.53, 9.28, 9.2], "O70": [3.78, 6.96, 2.36], "O71": [3.96, 6.42, 5.87], "O73": [9.23, 9.35, 1.79], "O74": [2.21, 4.95, 9.3], "O75": [8.98, 5.85, 10.9], "O76": [10.16, 0.36, 9.43], "O77": [-0.17, 12.22, -0.78], "O78": [3.95, 2.77, 8.75], "O79": [5.86, 6.3, 8.84], "O81": [6.23, 6.7, 0.34], "O82": [4.62, 4.21, 3.26], "O84": [11.06, 3.27, 1.22], "O85": [7.02, 2.9, 9.84], "O86": [0.42, 6.94, 7.09], "O87": [5.33, 3.99, 0.28], "O88": [6.54, 9.75, 0.04], "O89": [1.07, 6.51, 0.87], "O90": [3.56, 9.54, 4.89], "O91": [10.41, 3.36, 4.14], "O92": [3.57, 9.63, -1.37], "O94": [12.31, 3.31, 10.6], "O95": [3.22, 7.59, 8.58], "O96": [12.17, 6.31, 11.08], "O97": [12.69, -2.04, 5.81], "O99": [1.11, 3.77, 3.03], "O100": [6.17, 8.87, 6.4], "O101": [10.73, 3.57, 7.3], "O102": [12.16, 9.59, 2.64], "O103": [10.72, 6.32, 4.28], "O104": [3.76, 0.69, 5.09], "Pt105": [9.41, 6.15, 8.98]}}]}